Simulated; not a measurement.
{"formula": "GaV2Te4", "space_group": "C2/m", "property": "magnetic moments under pressure", "method": {"name": "r²SCAN+rVV10, from cells of slightly less and more volume with the shape and atoms relaxed, at 0 K", "program": "dft", "known_error": "In our tests of r²SCAN on three strongly magnetic metals, the net moment's fall with pressure was within 12% of the measured one in two of them, but three times too small in YFe₂, and in 29 crystals whose d ln m/d ln V was 1 or more, another meta-GGA found no magnetic order in half, and typically differed by a factor of two in the rest."}, "notes": ["The values leave out spin–orbit coupling.", "The remaining notes are on the crystal's structure and ground state.", "r²SCAN+rVV10 can give a metal moments that are too large, or that the real one lacks, and can choose the wrong order."], "values": {"log_moment_slope_with_log_volume": 0.25, "hydrostatic_bulk_modulus_GPa": 45.2}, "structure": {"cell": {"a": 14.841, "b": 3.9, "c": 6.665, "beta": 111.38}, "sites": [["Ga", "2a", 0, 0, 0], ["V", "4i", 0.2604, 0, 0.3052], ["Te", "4i", 0.1192, 0, 0.4679], ["Te", "4i", 0.3499, 0, 0.9981]], "relaxed_in": "r²SCAN+rVV10", "starting_structure": "a calculated one from the Alexandria database"}, "ground_state": {"method": "r²SCAN+rVV10", "program": "dft", "energy_above_hull_meV_per_atom": 105, "magnetic_order": "antiferromagnetic"}, "notes_on_the_results": {"notes": ["With 2% less and more volume (steps of 0.02 in ln V), and the shape and atoms relaxed, in the same magnetic order, the pressure changes by +0.96 and −0.84 GPa, which is a bulk modulus of 45.2 GPa. Each 1% of volume changes a by 0.42%, b by 0.25% and c by 0.27%, and the angles too.", "The integral of the spin density's size, which is 0.81 μB per atom, changes by −0.52% when squeezed and by +0.49% when stretched, so d ln m/d ln V is 0.25."]}, "run_times": {"this_property": ["r²SCAN+rVV10 relaxation in a fixed cell, 9 runs (14 atoms, 252 k-points, spin-polarised): from 59 s (4 steps) to 2.1 min (5 steps) on 16 vCPUs (Intel Xeon), summing to 13 min."]}}